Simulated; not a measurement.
{"formula": "Hf2ZrC3", "space_group": "P-3m1", "property": "phonon spectrum", "method": {"name": "harmonic phonons by finite displacements in r²SCAN", "program": "The DFT code for the forces and phonopy 4.13 for the interpolation, with our own scripts for the force constants and sums", "known_error": "In our tests on crystals that r²SCAN makes metals without moments, the entropy at 298 K was typically 2% from the measured one and at worst 13% too low (13 crystals), the highest optical frequency at Γ, without any longitudinal shift, typically 4% and at worst 14% (14), and the zone's boundary wasn't tested."}, "notes": ["The force constants are from frozen waves at 8 distinct wavevectors, on a superlattice that is at least 13 Å across.", "The electrons are smeared by 0.15 eV, which weakens any anomaly that comes from the Fermi surface.", "The sums over the modes are given whether or not the crystal survives to each temperature, and leave out anharmonicity, thermal expansion and the electrons' part.", "The k-points can move a metal's low modes far: in our tests a denser mesh raised one by half in one metal, and made a large imaginary one real in another.", "An instability that the Fermi surface causes between the calculated wavevectors could be missed, as could a weak one to a uniform strain.", "The Debye temperature is that of a Debye spectrum with the same mean frequency, and can lie far from the usual one, which rests on the sound waves.", "The dispersion's lines are in the reciprocal axes of the conventional cell, and run from Γ up to the wave that doubles the primitive cell. A point with * is interpolated, which is least sure for the lowest branches, and can make a real mode imaginary.", "The values leave out spin–orbit coupling."], "structure": {"cell": {"a": 3.298, "c": 8.08}, "sites": [["Hf", "2d", "1/3", "2/3", 0.3346], ["Zr", "1a", 0, 0, 0], ["C", "1b", 0, 0, 0.5], ["C", "2d", "1/3", "2/3", 0.8301]], "relaxed_in": "r²SCAN", "starting_structure": "a calculated one from the Open Quantum Materials Database"}, "values": {"has_imaginary_modes": false, "highest_frequency_cm-1": 695, "optical_frequencies_at_gamma_cm-1": [117, 117, 148, 148, 208, 263, 422, 422, 422, 506, 506, 518, 518, 658, 669], "frequencies_at_zone_boundary_cm-1": {"A": [73, 73, 86, 86, 116, 138, 152, 152, 281, 437, 437, 445, 445, 521, 530, 541, 541, 694], "L": [133, 138, 144, 167, 191, 197, 204, 228, 304, 486, 496, 540, 541, 547, 554, 592, 596, 695], "M": [135, 144, 146, 155, 174, 198, 222, 225, 300, 474, 474, 524, 528, 555, 557, 578, 658, 666]}, "dispersion_cm-1": {"(ζ, 0, 0)": {"ζ = 0": [0, 0, 0, 117, 117, 148, 148, 208, 263, 422, 422, 422, 506, 506, 518, 518, 658, 669], "ζ = 1/8*": [59, 61, 94, 121, 127, 155, 164, 208, 257, 430, 440, 492, 492, 505, 536, 539, 649, 660], "ζ = 1/4": [102, 102, 131, 148, 153, 173, 182, 229, 250, 454, 481, 485, 519, 536, 552, 603, 624, 659], "ζ = 3/8*": [125, 131, 141, 160, 169, 191, 204, 232, 282, 475, 490, 497, 534, 540, 550, 593, 655, 666], "ζ = 1/2": [135, 144, 146, 155, 174, 198, 222, 225, 300, 474, 474, 524, 528, 555, 557, 578, 658, 666]}, "(ζ, ζ, 0)": {"ζ = 0": [0, 0, 0, 117, 117, 148, 148, 208, 263, 422, 422, 422, 506, 506, 518, 518, 658, 669], "ζ = 1/6*": [109, 117, 142, 153, 156, 185, 189, 242, 243, 465, 505, 510, 514, 548, 554, 617, 631, 635], "ζ = 1/4": [134, 150, 156, 168, 171, 203, 218, 242, 276, 517, 519, 524, 551, 560, 569, 617, 619, 659], "ζ = 1/3*": [148, 148, 157, 183, 183, 204, 217, 270, 270, 536, 536, 543, 553, 553, 559, 638, 644, 644], "ζ = 1/2": [135, 144, 146, 155, 174, 198, 222, 225, 300, 474, 474, 524, 528, 555, 557, 578, 658, 666]}, "(0, 0, ζ)": {"ζ = 0": [0, 0, 0, 117, 117, 148, 148, 208, 263, 422, 422, 422, 506, 506, 518, 518, 658, 669], "ζ = 1/8*": [21, 21, 33, 114, 114, 149, 149, 200, 267, 423, 423, 430, 494, 494, 527, 527, 638, 680], "ζ = 1/4*": [42, 42, 66, 106, 106, 150, 150, 181, 274, 425, 425, 452, 476, 476, 535, 535, 606, 689], "ζ = 3/8*": [60, 60, 95, 95, 96, 152, 152, 157, 279, 430, 430, 457, 457, 485, 539, 539, 567, 693], "ζ = 1/2": [73, 73, 86, 86, 116, 138, 152, 152, 281, 437, 437, 445, 445, 521, 530, 541, 541, 694]}}, "density_of_states": {"bin_width_cm-1": 40, "percent_of_modes": [0, 1, 5, 17, 12, 9, 4, 2, 0, 0, 1, 4, 9, 17, 5, 7, 6, 1]}, "mean_frequency_cm-1": 366, "mean_frequency_by_element_cm-1": {"Hf": 158, "Zr": 223, "C": 552}, "debye_temperature_of_the_mean_frequency_K": 702, "widest_gap_cm-1": 117, "branch_groups": [{"branches": 9, "range_cm-1": [0, 304], "kinetic_energy_percent": {"Hf": 66, "Zr": 33}}, {"branches": 9, "range_cm-1": [421, 695], "kinetic_energy_percent": {"C": 99}}], "zero_point_energy_meV_per_atom": 68.0, "vibrational_free_energy_meV_per_atom": {"50 K": 68, "100 K": 67, "200 K": 58, "298 K": 42, "600 K": -42, "1000 K": -209}, "vibrational_entropy_J_per_K_mol_atoms": {"50 K": 0.9, "100 K": 4.5, "200 K": 12.2, "298 K": 18.9, "600 K": 33.8, "1000 K": 45.9}, "isochoric_heat_capacity_J_per_K_mol_atoms": {"50 K": 2.7, "100 K": 7.9, "200 K": 14.7, "298 K": 18.8, "600 K": 23.0, "1000 K": 24.2}, "isochoric_specific_heat_at_298_K_J_per_g_K": 0.233, "mean_on_site_force_constant_N_per_m": {"Hf": 286, "Zr": 286, "C": 219}, "rms_displacement_along_one_axis_at_298_K_Å": {"Hf": 0.047, "Zr": 0.048, "C": 0.059}, "rms_displacement_along_one_axis_at_0_K_Å": {"Hf": 0.026, "Zr": 0.03, "C": 0.051}, "rms_displacement_by_axis_at_298_K_Å": {"Hf": {"c": 0.047, "perpendicular to c": 0.047}, "Zr": {"c": 0.048, "perpendicular to c": 0.047}, "C": {"c": 0.059, "perpendicular to c": 0.059}}}, "ground_state": {"method": "r²SCAN", "program": "dft", "energy_above_hull_meV_per_atom": 3, "magnetic_order": "none"}, "notes_on_the_results": {"notes": ["The zone's boundary is listed only where a wave doubles the cell. The softest mode there has 97% of its kinetic energy on Hf, and moves the atoms mostly perpendicular to c. Hf moves furthest."]}, "run_times": {"this_property": ["r²SCAN single point (6 atoms, 1,152 k-points): 17 s on 4 vCPUs (Intel Xeon).", "r²SCAN single point, 47 runs: from 10 s (6 atoms, 1,152 k-points) to 2.6 min (24 atoms, 288 k-points) on 16 vCPUs, summing to 42 min.", "phonopy, phonon spectrum and thermal properties from given force constants (6 atoms): 2 s on 4 vCPUs (Intel Xeon).", "phonopy, phonon density of states from given force constants (6 atoms): 2 s on 4 vCPUs (Intel Xeon).", "phonopy, phonon dispersion from given force constants (6 atoms): 1 s on 4 vCPUs (Intel Xeon).", "Together these used 11 vCPU-hours."]}}